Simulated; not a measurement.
{"material": "amorphous SiO₂/largely crystalline HfO₂ with an oxide layer of 50% Dy and 50% La, at 3.6×10¹⁴ cations/cm²", "family": "thinner and thicker dipole layers between amorphous silica and largely crystalline hafnia", "design": {"dopant": "La", "codopant": "Dy", "share": 50, "cations": 4}, "added_cations_1e14_per_cm2": {"Dy": 1.81, "La": 1.81}, "method": "Learned potentials made this structure. NEP89 quenched the two films, and PET-MAD relaxed them, and then, with every mass set to 25 u, melted the middle of the stack at 5000 K, held it at 3200 K for 4.5 ps, cooled it to 1400 K in 9 ps and then to 100 K, and relaxed it. r²SCAN in our DFT code at 500 eV (PAW, Γ point, dipole correction) then relaxed it for up to 12 steps, towards 0.12 eV/Å. Atoms tagged 0 stayed where the potentials put them, and those tagged 2 moved as one body. The undoped stacks' and crystalline oxides' values were calculated beforehand in our DFT code, with the same PAW files. A threshold shift is the vacuum step of a blank, which is the same stack with a layer of HfO₂, less this stack's. The learned potential is poor for open 4f shells, so it melted Y in place of Dy, and only the DFT relaxation tells the two apart. There Dy is trivalent, with its 4f electrons held in the core, so their levels are left out of the gap. The blank's layer has as many cations as this one. What HSE06 adds to the blank is taken from a blank with eight. No cell was tested for whether bonds still join the silica to the hafnia.", "check_against_measurements": "At this dose the method failed its check. With La, Al and Y, mean shifts from the blank were 0.165 V off, where predicting no shift gives 0.166, though the three came out in the measured order. From the stack with no layer, which wasn't the check's zero, they were 0.05 V off. The measured values were interpolated or scaled from other doses, and the other elements and quantities are unchecked at this one. Measured with Dy alone, in other stacks: about −0.25 V from a 1 nm cap, of which an unknown share reached the interface (Van Elshocht et al., Journal of Vacuum Science and Technology B 27, 209, 2009). Measured with La alone, in other stacks: −55 mV for each 10¹⁴/cm² (Suarez-Segovia et al., IEEE Electron Device Letters), and −0.35 V from a cap of unknown dose (Sato et al., VLSI Symposium 2008).", "limits": "There is no silicon channel, gate metal or fixed charge, and the layer was put at the interface by hand. The potentials have no explicit long-range electrostatics. PET-MAD's energies favour large dipoles more than r²SCAN's do, so it probably exaggerates differences between layers. The slab's free faces can set its gap. The melt's height is fixed by an assumed volume for each oxide, which the added thickness mostly repeats.", "note": "This is one small glass. Its step scatters from glass to glass by 0.6 to 1.2 V, depending on the layer, so only the mean of many is a prediction. A state's shares are as our DFT code divides it among the atoms, and another division would give other shares.", "caution": "Some of these results are doubtful; see the notes after them.", "zero_of_the_shifts": "The blank only adds HfO₂ to HfO₂, which should shift nothing, yet its vacuum step lies 0.21 ± 0.05 V from that of the stack with no layer, for an unknown cause. So the zero of these shifts is unsure by about that much, and those from the blank were mostly more negative than the measured ones.", "threshold_shift_of_all_cells_V": {"mean": -0.312, "standard_error": 0.072, "cells": 128, "mean_from_the_stack_with_no_layer": -0.099}, "r2SCAN": {"vacuum_step_hafnia_less_silica_eV": -0.369, "slab_gap_eV": 4.242, "highest_filled_state_shares": {"O": 0.94, "Si": 0.0, "Hf": 0.04, "La": 0.02, "Dy": 0.0}, "lowest_empty_state_shares": {"O": 0.65, "Si": 0.31, "Hf": 0.01, "La": 0.02, "Dy": 0.01}, "threshold_shift_V": -0.63, "largest_force_left_eV_per_angstrom": 0.116, "dopants": {"Dy": {"effective_coordination_number": 4.76, "oxygen_bond_angstrom": 2.199, "share_of_its_oxygens_on_Si": 0.2, "share_of_its_oxygens_on_Hf": 0.9}, "La": {"effective_coordination_number": 4.11, "oxygen_bond_angstrom": 2.342, "share_of_its_oxygens_on_Si": 0.57, "share_of_its_oxygens_on_Hf": 0.57}}, "Si_O_Si_bridges": 45, "oxygens_on_one_Si": 6, "O_O_bonds": 0}, "structure_from_the_learned_potentials": {"cell_angstrom": [10.5, 10.5, 28.0], "elements": "O O Si O O O O Si Si O O Si O O O Si O O Si Si Si O O Si O O O Si O O Si Si O O O O O Si Si O O O Si Si O O Si O O Si O O O O O O O O O Si O Si Si O O O O Si Si O O Si O Hf O Hf O Hf Hf O O Hf Hf O O O O Hf O O O O O O O Hf O Hf O Hf O Hf O O Hf O O Hf O O O Hf O Hf O O O O O Hf O O O Hf O O O O Hf Hf O Hf Hf Hf O O O Hf O O O O O Hf O La O O O O Dy La O Dy", "tags": "0111010001010011100100100000110011000100101011101110101000011010111101111122111211212222112221121111121221112222222211111211121212211212222112221111111111", "positions_angstrom": [[2.293, 9.936, 7.163], [7.98, 0.615, 9.76], [5.241, 7.673, 11.963], [2.736, 5.426, 10.688], [10.026, 10.475, 7.369], [10.093, 7.904, 15.501], [7.614, 9.796, 6.06], [3.198, 8.731, 6.569], [0.568, 2.601, 8.636], [4.186, 1.448, 12.503], [9.346, 1.275, 5.272], [5.107, 0.121, 12.214], [1.461, 1.271, 8.644], [9.196, 4.045, 5.403], [5.692, 3.59, 11.761], [6.984, 6.719, 9.571], [6.429, 7.553, 12.99], [6.15, 9.936, 8.215], [1.002, 10.329, 8.063], [7.162, 4.284, 11.567], [3.392, 6.002, 7.445], [3.493, 7.612, 7.722], [7.608, 4.818, 13.003], [0.441, 7.893, 5.769], [5.853, 1.203, 6.254], [0.282, 7.858, 7.41], [1.754, 5.787, 7.512], [6.083, 5.442, 6.711], [8.371, 7.734, 9.594], [5.622, 0.357, 10.704], [0.398, 6.431, 8.221], [9.341, 2.633, 6.192], [7.347, 5.317, 10.348], [3.584, 2.945, 10.394], [2.081, 8.043, 5.497], [0.166, 2.857, 7.094], [4.703, 9.292, 6.087], [2.923, 4.22, 9.645], [6.062, 10.117, 6.599], [10.09, 9.16, 5.188], [3.348, 3.998, 12.824], [6.029, 2.026, 8.714], [2.906, 5.521, 12.305], [9.2, 10.286, 5.963], [0.421, 9.422, 9.357], [1.435, 3.824, 9.179], [9.684, 9.861, 12.538], [9.614, 5.577, 7.625], [9.486, 0.826, 11.835], [4.203, 2.964, 11.895], [9.842, 2.439, 9.648], [6.267, 6.156, 8.154], [4.217, 6.494, 12.471], [4.55, 5.86, 6.244], [0.338, 10.099, 13.669], [10.116, 6.56, 5.257], [7.469, 5.895, 5.938], [5.995, 3.833, 6.715], [8.076, 2.392, 7.172], [6.414, 0.573, 9.349], [4.46, 9.133, 12.14], [9.087, 5.544, 6.048], [8.838, 1.68, 10.61], [3.85, 4.76, 8.415], [8.343, 9.17, 13.083], [10.174, 8.631, 11.569], [5.79, 7.464, 10.414], [9.968, 8.223, 9.997], [6.465, 2.39, 7.197], [8.033, 2.876, 11.364], [0.285, 6.807, 9.765], [7.361, 9.768, 14.24], [6.394, 4.511, 19.076], [8.355, 0.371, 18.655], [4.668, 0.488, 20.803], [8.16, 1.75, 22.382], [2.879, 8.216, 15.065], [0.961, 5.808, 18.689], [10.48, 0.769, 15.45], [6.406, 2.901, 22.811], [4.688, 4.703, 17.054], [6.281, 8.498, 17.432], [9.906, 4.335, 21.28], [10.006, 1.851, 18.924], [4.667, 5.738, 20.797], [9.913, 0.459, 22.756], [1.156, 0.493, 20.798], [4.662, 6.997, 22.379], [4.665, 9.878, 17.071], [0.965, 4.507, 17.181], [9.916, 8.15, 22.809], [8.163, 8.466, 20.996], [4.665, 8.464, 20.99], [6.346, 10.121, 19.076], [8.267, 4.455, 17.134], [4.661, 1.75, 22.382], [2.776, 1.841, 18.9], [4.795, 5.869, 18.693], [4.89, 2.107, 17.472], [6.384, 3.427, 17.201], [6.399, 7.164, 19.118], [1.158, 1.75, 22.381], [9.727, 6.959, 18.512], [1.157, 3.217, 20.989], [1.159, 7.001, 22.376], [2.872, 9.776, 19.06], [1.638, 6.069, 13.048], [9.849, 3.22, 17.436], [6.416, 0.46, 22.754], [4.66, 3.212, 20.987], [2.909, 5.708, 22.741], [9.913, 9.587, 21.282], [8.156, 5.743, 20.799], [2.908, 4.331, 21.277], [8.157, 3.216, 20.991], [1.151, 5.741, 20.796], [1.34, 9.917, 16.776], [9.695, 2.62, 15.343], [7.075, 6.649, 16.809], [10.163, 8.555, 17.312], [2.907, 4.903, 19.08], [2.91, 8.148, 22.807], [9.6, 0.165, 17.003], [4.471, 0.582, 18.69], [9.828, 4.539, 19.175], [6.411, 5.708, 22.755], [8.375, 0.435, 14.788], [6.41, 8.15, 22.812], [2.995, 8.678, 16.92], [6.416, 9.583, 21.285], [8.168, 0.492, 20.8], [1.141, 0.662, 18.579], [8.013, 5.94, 18.57], [6.409, 4.335, 21.281], [8.165, 8.979, 17.78], [9.908, 2.902, 22.809], [2.91, 0.458, 22.749], [8.162, 6.998, 22.383], [2.909, 2.899, 22.807], [4.434, 7.359, 17.456], [10.146, 9.743, 19.218], [1.162, 8.467, 20.985], [9.906, 5.709, 22.751], [2.913, 9.583, 21.282], [1.56, 7.47, 17.765], [6.347, 6.139, 14.717], [6.353, 3.672, 15.229], [1.146, 1.93, 16.796], [7.711, 1.955, 17.628], [6.682, 8.839, 15.348], [2.923, 3.348, 17.353], [7.794, 2.564, 14.025], [6.264, 0.213, 13.366], [1.111, 7.882, 14.031]]}, "structure_after_r2SCAN": {"cell_angstrom": [10.5, 10.5, 28.0], "elements": "O O Si O O O O Si Si O O Si O O O Si O O Si Si Si O O Si O O O Si O O Si Si O O O O O Si Si O O O Si Si O O Si O O Si O O O O O O O O O Si O Si Si O O O O Si Si O O Si O Hf O Hf O Hf Hf O O Hf Hf O O O O Hf O O O O O O O Hf O Hf O Hf O Hf O O Hf O O Hf O O O Hf O Hf O O O O O Hf O O O Hf O O O O Hf Hf O Hf Hf Hf O O O Hf O O O O O Hf O La O O O O Dy La O Dy", "tags": "0111010001010011100100100000110011000100101011101110101000011010111101111122111211212222112221121111121221112222222211111211121212211212222112221111111111", "positions_angstrom": [[2.293, 9.936, 7.163], [8.001, 0.614, 9.732], [5.252, 7.665, 11.977], [2.707, 5.42, 10.678], [10.026, 10.475, 7.369], [10.112, 7.874, 15.538], [7.614, 9.796, 6.06], [3.198, 8.731, 6.569], [0.568, 2.601, 8.636], [4.21, 1.454, 12.489], [9.346, 1.275, 5.272], [5.132, 0.122, 12.219], [1.461, 1.271, 8.644], [9.196, 4.045, 5.403], [5.694, 3.62, 11.72], [7.0, 6.715, 9.579], [6.424, 7.511, 13.011], [6.15, 9.936, 8.215], [1.002, 10.329, 8.063], [7.176, 4.28, 11.557], [3.392, 6.002, 7.445], [3.493, 7.612, 7.722], [7.635, 4.806, 12.988], [0.441, 7.893, 5.769], [5.853, 1.203, 6.254], [0.282, 7.858, 7.41], [1.754, 5.787, 7.512], [6.083, 5.442, 6.711], [8.383, 7.737, 9.574], [5.652, 0.359, 10.709], [0.398, 6.431, 8.221], [9.341, 2.633, 6.192], [7.382, 5.307, 10.332], [3.589, 2.937, 10.372], [2.081, 8.043, 5.497], [0.166, 2.857, 7.094], [4.703, 9.292, 6.087], [2.924, 4.215, 9.645], [6.062, 10.117, 6.599], [10.09, 9.16, 5.188], [3.359, 3.994, 12.784], [6.029, 2.026, 8.714], [2.903, 5.516, 12.295], [9.2, 10.286, 5.963], [0.435, 9.415, 9.349], [1.444, 3.822, 9.154], [9.689, 9.851, 12.56], [9.614, 5.577, 7.625], [9.49, 0.808, 11.834], [4.223, 2.964, 11.87], [9.858, 2.436, 9.663], [6.267, 6.156, 8.154], [4.194, 6.506, 12.429], [4.55, 5.86, 6.244], [0.351, 10.076, 13.68], [10.116, 6.56, 5.257], [7.469, 5.895, 5.938], [5.995, 3.833, 6.715], [8.076, 2.392, 7.172], [6.428, 0.576, 9.35], [4.49, 9.135, 12.14], [9.087, 5.544, 6.048], [8.846, 1.668, 10.614], [3.85, 4.76, 8.415], [8.347, 9.149, 13.09], [10.176, 8.639, 11.563], [5.815, 7.46, 10.426], [9.972, 8.223, 10.003], [6.465, 2.39, 7.197], [8.018, 2.854, 11.346], [0.292, 6.81, 9.761], [7.378, 9.776, 14.254], [6.377, 4.492, 19.094], [8.339, 0.361, 18.676], [4.649, 0.481, 20.832], [8.141, 1.743, 22.411], [2.841, 8.198, 15.088], [0.944, 5.803, 18.725], [10.513, 0.753, 15.501], [6.387, 2.894, 22.84], [4.686, 4.7, 17.063], [6.263, 8.508, 17.46], [9.887, 4.328, 21.308], [9.982, 1.838, 18.949], [4.648, 5.73, 20.826], [9.894, 0.452, 22.785], [1.137, 0.486, 20.827], [4.643, 6.99, 22.408], [4.633, 9.879, 17.093], [0.952, 4.506, 17.222], [9.896, 8.143, 22.838], [8.144, 8.459, 21.025], [4.645, 8.457, 21.019], [6.325, 10.112, 19.1], [8.253, 4.448, 17.154], [4.641, 1.743, 22.411], [2.769, 1.84, 18.965], [4.784, 5.856, 18.712], [4.881, 2.108, 17.542], [6.371, 3.408, 17.224], [6.388, 7.155, 19.13], [1.138, 1.743, 22.41], [9.708, 6.939, 18.515], [1.138, 3.21, 21.018], [1.14, 6.994, 22.405], [2.854, 9.771, 19.087], [1.648, 6.032, 13.082], [9.841, 3.222, 17.474], [6.397, 0.452, 22.782], [4.64, 3.204, 21.016], [2.89, 5.701, 22.77], [9.893, 9.58, 21.311], [8.136, 5.736, 20.828], [2.889, 4.324, 21.306], [8.138, 3.209, 21.02], [1.132, 5.734, 20.825], [1.33, 9.919, 16.815], [9.724, 2.602, 15.387], [7.058, 6.652, 16.831], [10.151, 8.547, 17.348], [2.896, 4.891, 19.102], [2.891, 8.141, 22.836], [9.569, 0.153, 17.005], [4.455, 0.565, 18.726], [9.811, 4.532, 19.202], [6.391, 5.701, 22.784], [8.414, 0.43, 14.771], [6.391, 8.142, 22.841], [2.972, 8.666, 16.948], [6.396, 9.576, 21.314], [8.149, 0.485, 20.829], [1.139, 0.662, 18.638], [8.0, 5.921, 18.602], [6.389, 4.328, 21.31], [8.149, 8.973, 17.807], [9.888, 2.894, 22.838], [2.891, 0.451, 22.778], [8.142, 6.99, 22.412], [2.89, 2.892, 22.836], [4.414, 7.359, 17.492], [10.14, 9.734, 19.233], [1.143, 8.46, 21.014], [9.887, 5.702, 22.78], [2.894, 9.576, 21.311], [1.55, 7.47, 17.821], [6.355, 6.096, 14.765], [6.383, 3.629, 15.24], [1.148, 1.918, 16.857], [7.693, 1.936, 17.644], [6.689, 8.863, 15.366], [2.911, 3.334, 17.416], [7.873, 2.58, 14.034], [6.292, 0.217, 13.36], [1.089, 7.858, 14.048]]}, "notes_on_the_results": {"known_limit": "Where our DFT code holds a lanthanide's 4f shell in the core, it uses pslibrary's PAW files with an added f projector. That projector was set by agreement with VASP, so a repeat in VASP isn't wholly independent. "}, "run_times": ["melt and quench of 2 cells with the learned potential PET-MAD, 64 runs (154 atoms): 1,974 to 5,751 s each on 4 vCPUs (AMD EPYC, Intel Xeon).", "r²SCAN relaxation in our DFT code, 128 runs (154 atoms): 101 to 719 s each on 16 vCPUs (AMD EPYC, Intel Xeon).", "HSE06 single point in our DFT code, 4 runs (154 atoms): 476 to 935 s each on 16 vCPUs (AMD EPYC, Intel Xeon)."]}